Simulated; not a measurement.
{"formula": "C8H4N8Tl2", "space_group": "C2/c", "property": "Bader charges", "method": {"name": "r²SCAN+rVV10, with Bader's analysis of the density", "program": "our DFT code", "known_error": "In our tests on over 100 crystals, our DFT code's and VASP's mean charges of an element differed by 0.01 e in the median, and by about 0.3 e at most, in perchlorates, where our DFT code's match a calculation with all the electrons."}, "notes": ["Sites are numbered by element in the order of the structure's list, and are given only where an element's atoms differ by 0.05 e or more.", "A Bader charge is not an oxidation state: in a salt it's usually smaller, and in an alloy it also counts how the atoms share the space.", "Our own script averages the atoms' charges, and gives any maximum of the density on a bond between two like atoms of a non-metal or metalloid to those atoms.", "The values leave out spin–orbit coupling.", "The remaining notes are on the crystal's structure and ground state.", "The gap in r²SCAN+rVV10 is typically 20 to 30% too narrow, by our tests.", "With spin–orbit coupling a gap in r²SCAN+rVV10 is usually too narrow, so it needn't be nearer the real one than the gap without."], "structure": {"cell": {"a": 24.369, "b": 3.806, "c": 12.757, "beta": 116.99}, "sites": [["Tl", "8f", 0.0554, 0.0117, 0.425], ["C", "8f", 0.1404, 0.4086, 0.2906], ["C", "8f", 0.1962, 0.3289, 0.3972], ["C", "8f", 0.2015, 0.4177, 0.5079], ["C", "8f", 0.2455, 0.1598, 0.3906], ["N", "8f", 0.0496, 0.4177, 0.6759], ["N", "8f", 0.0736, 0.4372, 0.112], ["N", "8f", 0.0907, 0.4317, 0.7888], ["N", "8f", 0.1304, 0.325, 0.1813], ["H", "8f", 0.1646, 0.4458, 0.016], ["H", "8f", 0.2419, 0.0867, 0.3056]], "relaxed_in": "r²SCAN+rVV10", "starting_structure": "a measured one from the Crystallography Open Database"}, "values": {"mean_charges_e": {"Tl": 0.78, "C": 0.24, "N": -0.47, "H": 0.07}, "charges_of_unlike_sites_e": {"C1": 1.0, "C2": 0.01, "C3": -0.03, "C4": -0.01, "N1": -0.21, "N2": -0.21, "N3": -0.75, "N4": -0.7}, "mean_basin_volumes_Å3": {"Tl": 28.5, "C": 9.8, "N": 12.9, "H": 6.4}}, "ground_state": {"method": "r²SCAN+rVV10", "program": "our DFT code", "energy_above_hull_meV_per_atom": 243, "magnetic_order": "none"}, "run_times": {"this_property": ["Our DFT code, r²SCAN+rVV10 single point with Bader charges (44 atoms, 80 k-points): 28 s on 16 vCPUs (AMD EPYC)."]}}